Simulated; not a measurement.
{"formula": "WMoS4", "space_group": "Amm2", "property": "point defect", "of": {"defect": "F on S's site", "site": ["S", "4d", 0, 0.1233, 0.3319]}, "method": {"name": "r²SCAN+rVV10 supercell at one k-point, searched from several starting structures in PBEsol, corrected for its size, and set against HSE06's band edges", "program": "VASP 6.6.1, with our DFT code for the band edges and the permittivity, and pydefect 0.10.1 for the correction", "known_error": "Twenty donors' levels were 0.15 eV from measured ones on average, but the seven deeper than 0.1 eV were 0.4 off and the worst 1.4; formation energies were 0.5 eV off for Schottky and Frenkel pairs, nearly all in halides, and a like calculation of neutral oxygen vacancies was 0.8 eV off."}, "notes": ["Charges from +1 to −3 were calculated, in a supercell of 54 atoms whose images lie 9.5 Å apart. There, at one mean-value k-point, away from Γ, VASP relaxed 19 defect structures with PBEsol, and then, with r²SCAN+rVV10, the best at each charge that the defect held. A relaxation stops, often at its first step in the second functional, once it is predicted to gain under 4 meV more in the first or 8 meV in the second, and that gain is counted. One that runs out of steps may have up to 50 meV left. The size correction (after Kumagai and Oba) uses a static permittivity of 5.3 to 14.0 by axis. Of two sites it is on the one that is lowest at a charge of +1, by 0.07 eV in PBEsol. Its other charges were started only there, and on another site its levels may differ.", "F₂ is taken as no richer than at 1000 K and 1 bar, and all else is at 0 K.", "The remaining notes are on the crystal's structure and ground state.", "The gap in r²SCAN+rVV10 is typically 20 to 30% too narrow, by our tests."], "caution": "The crystal's structure or ground state is in some doubt; see the notes after the results.", "values": {"host_band_gap_eV": 1.53, "stable_charges": [1, 0, -1], "transition_levels": [{"charges": "+1/0", "above_valence_band_eV": 0.74, "below_conduction_band_eV": 0.79}, {"charges": "0/-1", "above_valence_band_eV": 1.41, "below_conduction_band_eV": 0.12}], "formation_energy_with_fermi_level_at_valence_band_top_eV": {"+1": 0.75, "0": 1.49, "-1": 2.9, "-2": 4.71, "-3": 6.82}, "formation_energy_with_fermi_level_in_mid_gap_eV": 1.49, "growth_for_these_energies": {"favours_the_defect": "most", "chemical_potentials_from_elements_at_0_K_eV": {"F": -3.4, "S": -1.38}, "in_equilibrium_with": ["elemental W", "solid WS₂ from the Materials Project", "solid MoF₃ from the Materials Project"]}, "unpaired_electrons": {"+1": 0, "0": 1, "-1": 0}, "capture_of_a_carrier": {"charge_before": 1, "captures": "electron", "zero_phonon_line_eV": 0.79, "relaxation_energy_eV": 0.28, "mean_phonon_energy_meV": 18, "huang_rhys_factor": 15.1, "classical_barrier_to_nonradiative_capture_eV": 0.23, "emission_peak_if_radiative_eV": 0.51, "emission_width_at_300_K_eV": 0.29}}, "structure": {"cell": {"a": 3.179, "b": 12.642, "c": 5.488}, "sites": [["W", "2a", 0, 0, 0], ["Mo", "2b", 0.5, 0, 0.4978], ["S", "4d", 0, 0.1233, 0.3319], ["S", "4e", 0.5, 0.1231, 0.8329]], "relaxed_in": "r²SCAN+rVV10", "starting_structure": "a calculated one from the Open Quantum Materials Database"}, "ground_state": {"method": "r²SCAN+rVV10", "program": "our DFT code", "energy_above_hull_meV_per_atom": 3, "magnetic_order": "none"}, "notes_on_the_results": {"notes": ["Aligned by the mean electrostatic potential, HSE06's valence-band top lies 0.26 eV below r²SCAN+rVV10's, and its conduction-band bottom 0.14 eV above r²SCAN+rVV10's, whose gap is 1.13 eV with the supercell's settings. These values leave out spin–orbit coupling, which narrows the ground state's gap by 0.04 eV. Unless it is said below, a deep level stays put while those edges move, so its depth changes by that edge's shift.", "At a charge of +1, it has 1 W at 2.18 Å and 2 Mo at 2.22 Å, where S had 1 W at 2.40 Å and 2 Mo at 2.41 Å, and lies 0.3 Å off the site. At a charge of 0, with one unpaired electron and 71% of the atoms' spin on one Mo, it has 1 W at 2.13 Å and 1 Mo at 2.17 Å, where S had 1 W at 2.40 Å and 2 Mo at 2.41 Å (of which 1 Mo is now 2.66 Å away), and lies 0.4 Å off the site. At a charge of −1, it has 1 W at 2.16 Å and 1 Mo at 2.18 Å, where S had 1 W at 2.40 Å and 2 Mo at 2.41 Å (of which 1 Mo is now 2.94 Å away), and lies 0.5 Å off the site.", "These energies put the crystal 3 meV per atom above its competing phases of other formulas, which is within the functional's error, so it is taken as level with them, which narrows the chemical potentials' range or fixes them.", "At a charge of +1 the defect can capture an electron from the conduction-band bottom, which frees 0.79 eV. The atoms then move, by 2.2 amu^½ Å in mass-weighted distance, and give 0.28 eV to phonons, so the emission peaks at 0.51 eV. By the forces that set off that motion, the phonons' mean energy is 18 meV, and so the Huang–Rhys factor is 15. That makes the band 0.17 eV wide at half its height in the cold, and 0.29 eV at 300 K. The two states' parabolas cross 0.23 eV up, which is the classical barrier to capture without light. Any error in HSE06's gap passes into these energies. Stiff modes rule the phonons' mean energy, so the Huang–Rhys factor is a lower bound. In our tests in GaN, this method's emission peaks were 0.15 to 0.9 eV too low.", "At a charge of −2 and −3, where it isn't stable, the last carriers may be the band's own, which only so small a cell holds near the defect. The size correction reaches 1.8 eV, so the energy at a charge of −3 is less sure. The level (0/−1) lies inside r²SCAN's own conduction band, and would leave the gap if it moved with that edge to HSE06's. Only the nearest neighbours are listed, so longer bonds may be left out.", "The remaining notes are on the crystal's structure and ground state.", "The crystal's relaxation moved far from the starting structure."]}, "run_times": {"this_property": ["Our DFT code, r²SCAN single point, 2 runs (6 atoms): 4 s (105 k-points) and 7 s (324 k-points) on 4 vCPUs (AMD EPYC).", "Our DFT code, r²SCAN single point with band energies, 4 runs (6 atoms): from 5 s (105 k-points, bands at 39 k-points) to 9 s (243 k-points, bands at 4 k-points) on 4 vCPUs (AMD EPYC), summing to 31 s.", "Our DFT code, HSE06 single point with band energies (6 atoms, 150 k-points, bands at 4 k-points): 50 s on 16 vCPUs (AMD EPYC).", "Our DFT code, r²SCAN DFPT Γ-point phonons, permittivity and Born charges with their ground state (6 atoms, 168 k-points, further k-points of its own for the field's response): 18 s on 16 vCPUs (AMD EPYC).", "pydefect, finite-size charge corrections, 28 runs: 2 to 5 s each on 4 vCPUs (AMD EPYC), summing to 72 s.", "Its runs, timed or not, include those on the perfect crystal, and any on an element, but not those behind its hull of competing phases."]}}